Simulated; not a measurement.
{"formula": "LaNiRhGa2", "space_group": "P4/nmm", "property": "optical response and colour of a metal", "method": {"name": "r²SCAN", "program": "dft", "known_error": "In our tests on 21 metals, its reflectance near 633 nm missed the measured one by 4 percentage points in the median, but by 19 to 28 in copper, TiN and AuAl₂, and in an earlier test by 38 in VN."}, "notes": ["The spectrum is that of independent particles, without local fields or spin–orbit coupling. The free electrons' damping isn't calculated, but taken as 0.1 eV. The transitions between bands are smeared by 0.1 eV, and their lifetimes, which would smooth peaks and dips, are left out.", "A reflectance is a flat surface's at normal incidence, and the colour is that of its mirror reflection in daylight. They and ε are means over polarisations. The film is free-standing and has that mean ε, and the sunlight is AM1.5G. The sphere is far smaller than the wavelength, and a value for a range is a mean over photon energy.", "r²SCAN misplaces the f levels of La, so the transitions from or to them are unreliable.", "The lowest plasmon is taken as the first energy at which ε₁ rises through zero with an ε₂ under 2, or under 5 if that zero is sharp. The strongest peak of energy loss can lie far higher. Over 8 eV ε₁ often grazes zero, so the plasmon can be many eV wide, and another zero could have counted. Its energy hasn't been tested against measurement."], "structure": {"origin_choice": 2, "cell": {"a": 4.296, "c": 9.724}, "sites": [["La", "2c", 0.25, 0.25, 0.2457], ["Ni", "2c", 0.25, 0.25, 0.6216], ["Rh", "2a", 0.75, 0.25, 0], ["Ga", "2b", 0.75, 0.25, 0.5], ["Ga", "2c", 0.25, 0.25, 0.8696]], "relaxed_in": "r²SCAN", "starting_structure": "a calculated one from the Open Quantum Materials Database"}, "values": {"unscreened_plasma_energy_of_free_electrons_eV": 3.72, "least_unscreened_plasma_energy_over_polarisations_eV": 2.82, "polarisation_of_plasmon_and_onset": "across c", "lowest_plasmon_eV": 12.7, "interband_onset_eV": null, "reflectance_percent": {"450 nm": 53, "550 nm": 58, "633 nm": 55, "650 nm": 55}, "permittivity_at_633_nm": {"ε1": -1.6, "ε2": 20}, "interband_ε2": {"0.5 eV": 72, "0.75 eV": 54, "1 eV": 42, "1.25 eV": 30, "1.5 eV": 24, "2 eV": 21, "3 eV": 10, "5 eV": 6.1}, "plasmonic_quality_−ε1/ε2_at_633_nm": 0.08, "colour_CIELAB": {"L*": 80, "a*": -2, "b*": 4, "C*": 5}, "sunlight_absorbed_by_an_opaque_piece_percent": 39, "daylight_through_a_10_nm_film_percent": 24, "width_of_hyperbolic_range_eV": 0.0, "absorption_of_a_small_sphere_in_water_um2_per_um3": {"400 to 700 nm": 18, "700 to 1350 nm": 5.2}, "mean_interband_ε2_from_800_to_2500_nm": 43}, "ground_state": {"method": "r²SCAN", "program": "dft", "energy_above_hull_meV_per_atom": 0, "magnetic_order": "none"}, "notes_on_the_results": {"notes": ["The free electrons' plasma energy is 3.72 eV (4.1 across c and 2.8 along c). The plasmon is given for light polarised across c, where the crystal conducts best. That polarisation's ε₁ first rises through zero at 5.65 eV, but with an ε₂ of 4.4 that is too damped to count as a plasmon. With such a loss a zero counts only if its width is under a fifth of its energy, and this one's width is 1.42 eV. The lowest zero that is sharp, or has little loss, is the plasmon at 12.70 eV.", "For light polarised across c, the ε₂ of the transitions between bands is already over 1 at 0.3 eV, the lowest energy that is looked at, so no onset is given. A clear window, in which it stays under 1 just above the plasmon, is looked for only where the plasmon lies under 5 eV.", "At 633 nm, depending on the polarisation, it reflects 57% across c and 52% along c, a contrast of 6 points by the unrounded values.", "The absorption of a small sphere of it in water has no strong, clear peak between 0.5 and 5 eV, but rises to 85 μm² per μm³ by 5 eV. The sphere's plasmon needs ε₁ near −3.5 and a small ε₂.", "From 3.50 eV to 4.56 eV, ε₁ is negative for one polarisation and positive for another, and that is the widest of several such stretches. But to count as hyperbolic it has to be larger in size than ε₂ in both, and no such range is 0.05 eV wide. Within that stretch it comes nearest at 4.04 eV, where ε is −1.2 + 8.1i across c and 2.2 + 10i along c."]}, "run_times": {"this_property": ["r²SCAN single point with independent-particle optics (10 atoms, 300 k-points, 75-point k-mesh for the optics, 171 bands, k·p interpolation between the k-points): 96 s on 4 vCPUs (AMD EPYC)."]}}